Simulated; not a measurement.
{"fragment": "Ni(Me-amd)2", "formula": "NiC8H18N4", "abbreviations": {"Me-amd": "N,N'-dimethylacetamidinate, C4H9N2"}, "face": "NiSi(111)", "about": "Part of a network of reactions for the thermal atomic layer deposition of NiSi on itself. The slab was cut from the crystal at rev-vdW-DF2's lattice (a = 5.156, b = 3.364, c = 5.600 Å), and is 8.2 Å thick, with its lowest 57% of atoms held and Ni and Si outermost. In rev-vdW-DF2 it had the lowest surface energy, by only 1 to 3%, of 39 endings of 9 low-index faces that aren't polar, each in its smallest cell, at chemical potentials midway between those of the film's equilibria with its two neighbouring solids. In rev-vdW-DF2's tests of this slab with Cl, CO and an adatom, a finer k-mesh than the energies' moved an energy of adsorption by up to 0.01 eV (0.8%), a wider cell (where the site was the same) by 0.009 eV (0.7%), and more held layers by 0.03 eV (2.3%), where the percentages are of those energies' mean size.", "method": "Plane-wave PAW DFT. rev-vdW-DF2 made the structures and vibrations, from starts that learned potentials proposed, and r²SCAN+rVV10, optB88-vdW and RPBE are single points on those structures. optB88-vdW is close kin to rev-vdW-DF2, so their agreement shows little, and RPBE has no dispersion, so it binds large fragments too weakly. A star marks what is adsorbed. Each fragment is alone in its cell on a clean face, where a film that grows is crowded and rough. Energies are electronic, with no zero-point energy unless they say so. The slab is Ni56Si64, with its lowest 68 atoms held, in a cell of 1.54 nm² by 25 Å, with a dipole correction. Its k-mesh is 2×2 shifted for structures and 3×3 shifted for energies, which are extrapolated from a Gaussian smearing of 0.2 eV. Each energy had a search for lower electronic states. rev-vdW-DF2's also tested for a magnet, and the other methods have spin only where it found one. Free molecules and solids were relaxed in rev-vdW-DF2 too, in cells and meshes of their own, and each method has one cutoff for them and the slab. Atoms count as bonded within 1.22 times the sum of their covalent radii plus 0.1 Å, and hollows of different stacking aren't told apart. Wavenumbers are with the slab held still, so by the reduced mass the stretch of a bond to one of its atoms is too low, by up to about half where that atom is much the lighter.", "search": "The learned potential PET-MAD relaxed 112 starts, which were made by bringing the free molecule down onto the face, and as that could put its centre on the slab, 24 more that were docked. It then tried 96 changes to the lowest. Another learned potential relaxed 144 more starts. DFT relaxed 4 of the proposed structures.", "known_errors": ["Against 9 binding energies of H, O and small molecules on Ru, Rh and Ir, derived from measurements, the mean absolute error was 0.33 eV (29% of the mean size) in rev-vdW-DF2, 0.49 (43%) in r²SCAN+rVV10, 0.33 (29%) in optB88-vdW and 0.29 (25%) in RPBE. In rev-vdW-DF2, all of them were too strong. RPBE's error is mostly that of NH₃ and two alkanes, which it binds too weakly or not at all. In rev-vdW-DF2, 7 differences between them of over 0.2 eV (0.61 on average) were 25% off, and 100% had the right sign. So rev-vdW-DF2 missed our pass mark (0.2 eV and 25%, with differences under 50% off and 85% right in sign). Trends between faces are barely tested. No measured case had a halogen, a precursor or a large ligand, or was on Mo or a compound.", "In all 26 whole reactions that were checked against tabulated enthalpies (of metal halides, carbonyls and RuO₄), all four methods put the way from the gaseous precursor to the film too far uphill, by a mean 1.6 to 1.9 eV a molecule (47% to 57% of the mean size). Their spread doesn't show this error, and how it's shared among the steps is unknown.", "A random 75 early fragments were searched again, about three times as hard and from another seed. In rev-vdW-DF2 that found a state over 0.1 eV lower (3% of a mean formation energy) in 6 of them, by at most 0.8 eV. The larger ones among them had had about 50 to 65 starts on PET-MAD, where later ones have 112."], "first_starts_that_became_something_else_on_PET-MAD": {"Ni(Me-amd)* + Me-amd*": 1}, "adsorption_energy_eV": {"reaction": "Ni(Me-amd)2(g) → Ni(Me-amd)2*", "rev-vdW-DF2": -4.87, "r²SCAN+rVV10": -5.34, "optB88-vdW": -4.96, "RPBE": -2.36, "range": "2.98 eV, 68% of their mean size (0.47 eV without RPBE)", "signs": "agree"}, "formation_energy_eV": {"reaction": "Ni(solid) + 8 CH4(g) + 4 NH3(g) → Ni(Me-amd)2* + 13 H2(g)", "rev-vdW-DF2": 5.56, "r²SCAN+rVV10": 6.36, "optB88-vdW": 5.25, "RPBE": 9.74, "range": "4.49 eV, 67% of their mean size (1.11 eV without RPBE)", "signs": "agree"}, "desorption": {"about": "Whole, by detailed balance with an ideal gas, assuming that every collision sticks with no barrier, on 15 sites a nm². It may react sooner. The adsorbate's atoms vibrate harmonically on a rigid slab, with imaginary modes and those under 50 cm⁻¹ raised to that, which understates the entropy of what is loosely bound.", "°C": [200, 300, 400], "rev-vdW-DF2_zero_point_change_on_adsorbing_eV": 0.12, "free_energy_of_adsorption_at_10_Pa_eV": {"rev-vdW-DF2": [-3.02, -2.65, -2.28], "r²SCAN+rVV10": [-3.48, -3.11, -2.74], "optB88-vdW": [-3.11, -2.74, -2.37], "RPBE": [-0.5, -0.13, 0.24]}, "log10_rate_constant_per_s": {"rev-vdW-DF2": [-28.4, -19.6, -13.4], "r²SCAN+rVV10": [-33.3, -23.6, -16.9], "optB88-vdW": [-29.3, -20.4, -14.1], "RPBE": [-1.6, 2.5, 5.4], "range": [31.7, 26.1, 22.3], "range_without_RPBE": [4.9, 4.0, 3.5]}}, "in_rev-vdW-DF2": {"bonded": "Ni to 3 Si; N to 1 Si (×2)", "bonds_to_the_slab_Å": {"Ni1–Si(s)": [2.18, 2.27, 2.46], "N12–Si(s)": [1.86], "N27–Si(s)": [1.81]}, "own_bonds_Å": {"Ni1–N6": 1.96, "C2–N6": 1.46, "N6–C7": 1.31, "C7–C8": 1.51, "C7–N12": 1.36, "N12–C13": 1.46, "Ni1–N21": 1.99, "C17–N21": 1.46, "N21–C22": 1.31, "C22–C23": 1.51, "C22–N27": 1.39, "N27–C28": 1.48}, "bader_charge_e": -1.37, "bader_charges_e": {"Ni1": 0.01, "C2": 0.32, "N6": -1.11, "C7": 1.02, "C8": 0.01, "N12": -1.39, "C13": 0.32, "C17": 0.31, "N21": -1.12, "C22": 1.0, "C23": 0.01, "N27": -1.41, "C28": 0.31}, "work_function_eV": {"clean": 4.92, "with_it": 3.47}, "largest_move_of_a_slab_atom_Å": 0.42, "wavenumbers_cm-1": "64 69 75 83 93 108 114 133 142 160 169 175 182 186 194 209 225 236 242 264 279 287 294 307 336 379 382 404 419 505 524 550 555 636 653 816 825 969 972 996 1001 1021 1029 1067 1073 1088 1089 1104 1108 1113 1140 1145 1156 1298 1344 1348 1354 1378 1385 1404 1406 1409 1411 1422 1427 1432 1434 1437 1442 1444 1448 1455 1458 1538 1550 2884 2890 2897 2907 2942 2944 2951 2953 2957 2974 2993 3000 3006 3013 3017 3057 3060 3074", "poses_and_their_eV_above_it_on_the_structures_mesh": [["Ni to 3 Si; N to 1 Si (×2)", 0.0], ["Ni to 1 Ni and 3 Si; N to 1 Si (×2)", 0.1], ["Ni to 1 Ni and 3 Si; N to 1 Si (×2)", 0.14], ["Ni to 3 Si; N to 1 Si (×2)", 0.18]], "structure_Å": "Ni1 0.00 0.00 0.96; C2 1.34 -1.67 3.03; H3 1.29 -1.52 4.12; H4 2.23 -2.28 2.78; H5 0.46 -2.24 2.71; N6 1.35 -0.39 2.32; C7 2.35 0.44 2.54; C8 3.39 0.15 3.59; H9 3.67 -0.90 3.56; H10 2.99 0.36 4.60; H11 4.29 0.75 3.44; N12 2.42 1.58 1.79; C13 3.21 2.69 2.33; H14 3.14 2.71 3.43; H15 2.79 3.63 1.96; H16 4.27 2.65 2.03; C17 -1.99 0.69 2.92; H18 -2.98 1.01 2.56; H19 -1.30 1.53 2.75; H20 -2.04 0.49 4.00; N21 -1.50 -0.47 2.17; C22 -2.05 -1.63 2.41; C23 -3.18 -1.75 3.42; H24 -2.81 -1.69 4.45; H25 -3.71 -2.70 3.29; H26 -3.89 -0.93 3.27; N27 -1.62 -2.79 1.80; C28 -1.69 -4.01 2.63; H29 -1.46 -3.77 3.68; H30 -0.94 -4.73 2.27; H31 -2.68 -4.51 2.58; Si(s) -1.46 0.75 -0.60; Si(s) 1.62 1.65 0.12; Si(s) 1.37 -1.01 -0.41; Si(s) -1.29 -3.06 0.04"}, "run_times": ["a search for a fragment's poses with the learned potential PET-MAD (151 atoms): 2,340 s on 16 vCPUs (Intel Xeon).", "relaxations with a learned potential, and not DFT (151 atoms): 70 s on one shared H100.", "rev-vdW-DF2 relaxation of a slab, 5 runs (120 to 151 atoms): 55 to 860 s each on 16 vCPUs (AMD EPYC).", "rev-vdW-DF2 single point on a slab, with a search for lower electronic states, 4 runs (120 to 151 atoms): 33 to 986 s each on 16 vCPUs (AMD EPYC, Intel Xeon).", "r²SCAN+rVV10 single point on a slab, with a search for lower electronic states, 2 runs (120 to 151 atoms): 367 to 370 s each on 16 vCPUs (AMD EPYC).", "optB88-vdW single point on a slab, with a search for lower electronic states, 2 runs (120 to 151 atoms): 115 to 204 s each on 16 vCPUs (AMD EPYC, Intel Xeon).", "RPBE single point on a slab, with a search for lower electronic states, 2 runs (120 to 151 atoms): 63 to 73 s each on 16 vCPUs (AMD EPYC).", "rev-vdW-DF2 force constants of an adsorbate by finite differences in the DFT code, 6 runs (151 atoms): 759 to 2,402 s each on 16 vCPUs (AMD EPYC, Intel Xeon)."]}